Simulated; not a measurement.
{"property": "capture of carriers at a defect's level", "host": "monoclinic HfO₂", "formula": "HfO2", "space_group": "P2_1/c", "defect": "F on a site of O next to a vacancy of O", "symbol": "F_O–v_O", "level": "(+3/+2)", "lies_on": "site 2 of O's 2 kinds (3 Hf at a mean 2.08 Å in the crystal) and site 2 of O's 2 kinds (3 Hf at a mean 2.08 Å in the crystal)", "series": ["Capture at the levels of F_O–v_O in monoclinic HfO₂", "Capture at the (+3/+2) level of F_O in monoclinic HfO₂, alone and with a neighbouring defect", "Capture at the (+3/+2) level of v_O in monoclinic HfO₂, alone and with a neighbouring defect"], "method": "Every value is calculated by DFT, and not measured, in our plane-wave PAW DFT code. Each is under its method's name: the screened hybrid HSE06; DD-r²SCAN, which is r²SCAN with a share of 1/ε∞ = 0.22 of unscreened exact exchange; the middle-range hybrid HISS; or plain r²SCAN, whose gap is too narrow. The cell has 144 sites, on r²SCAN's lattice, with one mean-value k-point and smooth cutoffs centred on 510 eV (HSE06 and HISS) and 570 eV (DD-r²SCAN and r²SCAN). Each charge's start came from a search of many sites, shapes and spins in r²SCAN and HSE06, on an earlier build. HSE06 relaxed those starts. To find two states that a downhill path joins, one charge's structure is then given the other charge and relaxed. Each method relaxed both states at those spins, and followed each along the line through the minima, with closed shells kept unpolarised. Lower electronic states were searched for at both minima's structures, and not at the other points. The points take a looser SCF tolerance than the default, which moved a test's energy by under 0.2 meV. Where the carrier leaves its orbital on the defect, the difference of the two curves is extended as a straight line. Levels have Kumagai and Oba's correction (Phys. Rev. B 89, 195205), and count from that method's own band edges. The ions beyond the cell are added, as a second vibration that a point charge displaces, to the relaxation energies, Huang–Rhys factors, light, barriers and cross-sections. Cross-sections follow Alkauskas, Yan and Van de Walle (Phys. Rev. B 90, 075202), on each method's anharmonic curves. All take HSE06's electron–phonon coupling with the bands within 26 meV of the edge, uncorrected for the cell's charge, and a point charge's Sommerfeld factor at HSE06's harmonic mean mass. That analysis is by our own code. There is no spin–orbit coupling, dispersion term, vibrational entropy or narrowing of the gap by vibrations.", "lab_check": {"result": "This kind missed most of the marks that were set before it was compared with measurements. Only its levels passed. The figures are HSE06's, mostly for Si, Ge and GaN, and no gate oxide or silicon nitride was checked.", "levels": "Passed in HSE06 and DD-r²SCAN, and missed in the other two. 55 of 57 were found, and missed by 0.13 eV on average (10% of the gap), and by up to 0.67. DD-r²SCAN's missed by 0.13, HISS's by 0.18 and r²SCAN's by 0.28. Differences within a host missed by 0.14 eV, which is 90% of their mean size, though those over 0.2 eV had the right sign in 93% of pairs. The only three in oxides (Ga₂O₃ and ZnO) were all about 0.4 eV too shallow (34 to 71% of their depth). HSE06's gaps of GaN and AlN are 8% too narrow, and the other hybrids' 5 to 16% too wide. Oxides' gaps may be further off.", "relaxation_energies": "Missed. 20 were too large by 0.17 eV on average (53% of the measured mean), as an offset and not a factor, and the other hybrids' were larger still. In GaN about 0.07 eV of that comes from how the measured ones are defined. Changes within a host were good to 28%, and those over 0.1 eV had the right sign in 96% of pairs. Ten phonon energies were 37% too low, largely as they leave out the ions beyond the cell.", "light": "Missed. All 16 energies were too low, by 0.45 eV on average (17%; DD-r²SCAN's missed by 12% and HISS's by 11%) and by up to 1.3 in ZnO, though changes over 0.2 eV within a host all had the right sign. Ten widths in GaN were within 11% on average, but their order was unreliable.", "cross_sections": "Missed badly. 30 of 44 got a value. The 16 that release under three times their relaxation energy were off by a median factor of 10, and by up to 10⁵. The other 14 were off by a median factor of about 6,000, and by up to 10¹⁰ or more, nearly all too low, as were all 7 at attractive centres.", "barriers": "Missed. The cross-sections' own had a value for only 11, which missed by 0.02 eV on average, or as much as their size. Of the 16 classical barriers on the curves, 8 were under 0.1 eV, and the rest were 0.12 to 2.3 eV. So a high barrier or a small cross-section here doesn't show that the real capture is slow."}, "known_error": "A random sample, of 69 levels of 25 defects, was repeated in HSE06 in a cell about twice as large, at one k-point. In gaps over 2 eV the levels moved by 0.3% of the gap on average, the relaxation energies by 1.5% of their mean and the barriers by 5% of theirs. In narrower gaps those were 1.3%, 7% and 27%, the last mostly in a few cases. Cross-sections typically moved under twofold, but at worst by over 10⁵ (in Ge). By the later, fuller set of those repeats, about one in nine distances between the minima, and one in seven Huang–Rhys factors, moved by 10% or more. Searching 26 crossings in all coordinates changed their barriers by about 20% of their mean, and lowered 5 by over 0.1 eV. In a small cell, VASP's HSE06 repeated 172 sums of the two relaxation energies to 0.3% of their mean in the wider gaps, and to 0.5% in the narrower. In one more it ended in another electronic state, and was 55% higher. A barrier that rests on an extended curve is rough. Searching 61 defects again, with three times the random moves, found a lower state at 7 of their 183 stable charges (4%).", "definitions": "Q is the mass-weighted distance along the straight line from the higher charge's minimum (x = 0) to the lower's (x = 1). A charge's relaxation energy is its energy at the other's structure above its own minimum. Its phonon energy is from the cell's curvature along Q about that minimum, and its Huang–Rhys factor counts the phonons in its relaxation. A barrier on the curves is the least classical energy at which the two states meet, with the carrier at its band's edge. Tunnelling or a crossing off the line can make a real activation energy far lower, and a repulsive centre's field adds to it. Marcus's is (released − λ)²/4λ, for the mean relaxation energy λ, where the two are within twofold. A capture is inverted if it releases more than the final charge's relaxation energy. Light's energies are vertical ones, between the level and that band's edge. They're given where they lie in the gap and both charges keep the carrier on the defect, and don't show that it glows. A width is at half height, for a Gaussian. It takes one vibration along the line for all those in the cell, and so is narrower than they would give wherever soft and stiff ones both take part. A cross-section is for direct capture by many phonons alone, into one final structure, and is the coefficient over √(3kT/m), with the density-of-states mass. It leaves out capture through excited or hydrogen-like states, other vibrations, Auger capture and light, so a real one can be far larger. The carrier is taken to be in its band, though many oxides trap holes by themselves. A host's atom between the sites, with an empty site beside it, has sometimes just swung aside by about 1 Å, with its bonds whole. A small v is a vacancy.", "notes_with_values_in_HSE06_unless_they_name_another_method": ["In this host HSE06 traps a hole with no defect, about 0.11 eV from its band's edge. So a defect binds one only by as much as its level is deeper than that."], "band_gap_eV": {"HSE06": 5.72, "DD-r²SCAN": 6.58, "HISS": 6.58, "r²SCAN": 4.59}, "level_above_valence_band_eV": {"HSE06": 3.5, "DD-r²SCAN": 3.91, "HISS": 4.09, "r²SCAN": 2.7}, "distance_between_the_minima_u½Å": {"HSE06": 3.7, "DD-r²SCAN": 3.68, "HISS": 3.71, "r²SCAN": 3.66}, "longest_move_of_an_atom_Å": {"HSE06": 0.23, "DD-r²SCAN": 0.23, "HISS": 0.23, "r²SCAN": 0.22}, "part_of_each_relaxation_energy_from_ions_beyond_the_cell_eV": 0.28, "states": [{"charge": 3, "net_spin_μB": 0, "structure_in_HSE06": "One F lies on a 3-fold site of O, with 3 Hf at 2.16 to 2.38 Å and 4 O at 2.51 to 2.75 Å. A 3-fold site of O is empty, 2.63 Å from the F.", "relaxation_energy_eV": {"HSE06": 1.31, "DD-r²SCAN": 1.34, "HISS": 1.4, "r²SCAN": 1.24}, "phonon_energy_meV": {"HSE06": 25, "DD-r²SCAN": 26, "HISS": 26, "r²SCAN": 25}, "Huang_Rhys_factor": {"HSE06": 44.0, "DD-r²SCAN": 45.0, "HISS": 46.0, "r²SCAN": 42.0}}, {"charge": 2, "net_spin_μB": 1, "structure_in_HSE06": "One F lies on a 3-fold site of O, with 3 Hf at 2.16 to 2.34 Å and 4 O at 2.49 to 2.76 Å. A 3-fold site of O is empty, 2.68 Å from the F.", "relaxation_energy_eV": {"HSE06": 1.3, "DD-r²SCAN": 1.35, "HISS": 1.4, "r²SCAN": 1.22}, "phonon_energy_meV": {"HSE06": 26, "DD-r²SCAN": 27, "HISS": 27, "r²SCAN": 25}, "Huang_Rhys_factor": {"HSE06": 43.0, "DD-r²SCAN": 44.0, "HISS": 45.0, "r²SCAN": 40.0}}], "electron_capture": {"reaction": "F_O–v_O(+3) + e⁻ → F_O–v_O(+2)", "centre": "attractive", "energy_released_eV": {"HSE06": 2.22, "DD-r²SCAN": 2.67, "HISS": 2.48, "r²SCAN": 1.88}, "barrier_rests_on_an_extended_curve_in": "DD-r²SCAN, HISS and r²SCAN", "Marcus's_barrier_eV": {"HSE06": 0.16, "DD-r²SCAN": 0.33, "HISS": 0.21, "r²SCAN": 0.09}, "emitted_light_eV": {"HSE06": 0.92, "DD-r²SCAN": 1.33, "HISS": 1.09, "r²SCAN": 0.66}, "its_width_at_0_K_eV": {"HSE06": 0.51, "DD-r²SCAN": 0.52, "HISS": 0.52, "r²SCAN": 0.49}, "absorbed_light_that_frees_the_carrier_eV": {"HSE06": 3.53, "DD-r²SCAN": 4.02, "HISS": 3.88, "r²SCAN": 3.12}, "doubts_on_the_cross_section": "An attractive centre often captures much faster through its hydrogen-like states.", "direct_multiphonon_cross_section_at_300_K_cm²": {"HSE06": 2.7e-16, "DD-r²SCAN": 2.5e-18, "HISS": 6.3e-17, "r²SCAN": 2.7e-15}, "its_range_among_the_hybrids_in_decades": 2.0, "in_HSE06": {"coupling_eV_per_u½Å": 0.0059, "coupling_taken_at": "F_O–v_O(+2)", "Sommerfeld_factor_at_300_K": 31.0, "coefficient_at_300_K_cm³_per_s": 2.6e-09, "cross_section_cm²": {"150 K": 1.5e-16, "450 K": 5.1e-16}, "its_activation_energy_near_300_K_eV": 0.04}}, "hole_capture": {"reaction": "F_O–v_O(+2) + h⁺ → F_O–v_O(+3)", "centre": "repulsive", "energy_released_eV": {"HSE06": 3.5, "DD-r²SCAN": 3.91, "HISS": 4.09, "r²SCAN": 2.7}, "Marcus's_barrier_eV": {"HSE06": 0.92, "DD-r²SCAN": 1.22, "HISS": 1.3, "r²SCAN": 0.44}, "emitted_light_eV": {"HSE06": 2.19, "DD-r²SCAN": 2.56, "HISS": 2.69, "r²SCAN": 1.46}, "its_width_at_0_K_eV": {"HSE06": 0.52, "DD-r²SCAN": 0.53, "HISS": 0.54, "r²SCAN": 0.5}, "absorbed_light_that_frees_the_carrier_eV": {"HSE06": 4.8, "DD-r²SCAN": 5.25, "HISS": 5.49, "r²SCAN": 3.92}, "doubts_on_the_cross_section": "A point charge overstates the repulsion of so heavy or weakly screened a carrier.", "direct_multiphonon_cross_section_at_300_K_cm²": {"HSE06": "under 1e-24", "DD-r²SCAN": "under 1e-24", "HISS": "under 1e-24", "r²SCAN": "under 1e-24"}, "in_HSE06": {"coupling_eV_per_u½Å": 0.0044, "coupling_taken_at": "F_O–v_O(+3)", "Sommerfeld_factor_at_300_K": 6.9e-06}}, "agreement_between_methods": {"the_level_lies": {"in the gap's upper half": "HSE06, DD-r²SCAN, HISS and r²SCAN"}, "the_lower_barrier_on_the_curves_is": {"the electron's": "HSE06, DD-r²SCAN, HISS and r²SCAN"}, "the_electron's_capture_is": {"inverted": "HSE06, DD-r²SCAN, HISS and r²SCAN"}, "the_hole's_capture_is": {"inverted": "HSE06, DD-r²SCAN, HISS and r²SCAN"}, "range_of_λ_among_the_hybrids_as_percent_of_its_mean": 7}, "atoms_in_HSE06": {"orbital_that_takes_the_carrier": "By Löwdin's projections at x = 0.5 and one k-point, which can make like atoms differ, it has 33% on Hf4 (mostly d), 21% on Hf2 (mostly d) and 20% on Hf3 (mostly d), and 3% on the half of the atoms that is furthest from the defect.", "bonds_and_near_distances_that_change_most_Å_from_+3_to_+2": ["Hf3–Hf4 4.340 → 4.085", "Hf2–Hf3 3.822 → 3.605", "Hf2–Hf4 3.627 → 3.442", "Hf6–O1 2.419 → 2.241", "Hf7–O2 2.218 → 2.121", "O12–Hf3 2.024 → 2.108", "Hf4–O11 2.108 → 2.187", "Hf4–O10 2.018 → 2.084", "Hf2–O9 1.986 → 2.038"], "shortest_distances_between_a_vacancy's_neighbours_Å": ["Hf–Hf 3.63 → 3.44 (3.31 in the perfect crystal)", "Hf–Hf 3.82 → 3.61 (3.41 in the perfect crystal)", "Hf–Hf 4.34 → 4.08 (3.91 in the perfect crystal)"], "columns": "atom | place at x = 0, in Å from the defect's middle | move to x = 1, in Å | moments at x = 0 and 1, in μB | Bader charges likewise", "nearest_atoms": ["F1 | 0.22 -0.42 -1.23 | 0.01 -0.01 -0.04 | 0.00 0.02 | -0.82 -0.83", "O1 | -2.14 -0.01 0.43 | -0.21 -0.04 -0.08 | 0.00 0.04 | -1.42 -1.45", "Hf2 | -1.05 1.28 -0.77 | 0.01 -0.06 0.09 | 0.00 0.21 | 2.76 2.58", "Hf3 | -1.52 -1.26 2.05 | 0.07 0.10 -0.06 | 0.00 0.21 | 2.74 2.63", "O2 | 0.73 2.01 -0.27 | 0.02 0.06 -0.09 | 0.00 0.03 | -1.37 -1.39", "Hf5 | -0.56 -1.15 -3.36 | 0.00 0.01 0.00 | 0.00 0.00 | 2.78 2.78", "O3 | -2.00 0.05 -2.29 | 0.01 -0.01 0.00 | 0.00 0.00 | -1.41 -1.41", "O4 | -0.57 -0.27 3.62 | -0.03 -0.08 0.10 | 0.00 0.02 | -1.38 -1.38", "O5 | 1.18 -2.14 -2.94 | 0.00 -0.01 -0.01 | 0.00 0.00 | -1.36 -1.36", "O6 | 0.34 -2.05 2.13 | 0.00 -0.05 0.04 | 0.00 0.02 | -1.37 -1.37", "O7 | 0.30 2.86 2.24 | 0.00 0.06 -0.01 | 0.00 0.01 | -1.36 -1.37", "O8 | 0.76 -2.99 -0.40 | 0.01 -0.01 0.00 | 0.00 0.00 | -1.35 -1.35", "O9 | -1.67 2.60 -2.13 | 0.03 -0.02 0.04 | 0.00 0.01 | -1.38 -1.39", "O10 | 3.09 2.66 0.53 | -0.04 -0.03 0.00 | 0.00 0.01 | -1.38 -1.39", "O11 | 2.69 2.58 3.13 | -0.04 -0.03 -0.01 | 0.00 0.01 | -1.39 -1.40", "O12 | -2.49 -2.64 3.16 | 0.03 0.03 -0.03 | 0.00 0.01 | -1.39 -1.39", "Hf7 | 1.93 3.67 -1.12 | 0.00 -0.01 0.00 | 0.00 0.01 | 2.79 2.79"]}, "curves_in_HSE06": {"columns": "x | Q in u½Å | the cell's energy in eV above its own minimum, of F_O–v_O(+3) | of F_O–v_O(+2). Brackets mark a point that the curve leaves out, as one charge's electrons are changing their state there or before it, and a dash one that wasn't obtained.", "points": ["-1.58 | -5.85 | 2.604 | –", "-1.16 | -4.31 | 1.403 | –", "-0.76 | -2.83 | 0.601 | (2.435)", "-0.37 | -1.37 | 0.140 | 1.805", "0.00 | 0.00 | 0.000 | 1.017", "0.25 | 0.93 | 0.064 | 0.586", "0.50 | 1.85 | 0.257 | 0.266", "0.75 | 2.78 | 0.577 | 0.068", "1.00 | 3.70 | 1.025 | 0.000", "1.36 | 5.04 | 1.898 | 0.147", "1.73 | 6.39 | 3.056 | 0.608", "2.10 | 7.76 | 4.495 | 1.407", "2.48 | 9.17 | 6.263 | 2.607"]}, "host_crystal": {"primitive_cell_Å": ["5.1136 0.0000 -0.0068", "0.0000 5.1816 0.0000", "-0.8647 0.0000 5.2237"], "supercell_matrix": [[-1, 2, -1], [1, 2, 1], [2, -1, -1]], "nearest_image_Å": 12.4, "means_over_directions_in_r²SCAN": {"optical_permittivity": 4.55, "static_permittivity": 17.6, "mean_longitudinal_optical_phonon_meV": 83}, "masses_of_one_band_and_valley_in_HSE06": {"electron": {"density_of_states": 1.6, "harmonic_mean": 1.3}, "hole": {"density_of_states": 3.1, "harmonic_mean": 2.7}}}, "notes_on_the_results": {"notes_with_values_in_HSE06_unless_they_name_another_method": ["In the search for starts this pair at +3 and +2 lay above its separated parts at every Fermi level, so there it isn't bound, and would last only while they can't move."]}, "run_times": ["HSE06 relaxation and search for lower electronic states in our DFT code, 3 runs (143 atoms): 29 to 33 s each on one H100.", "HSE06 in our DFT code: both charges' relaxations, the points of both curves, and the searches for lower electronic states (143 atoms): 275 s on one H100.", "HSE06 relaxation of the perfect supercell, and band edges in the primitive cell, in our DFT code (144 atoms): 19 s on one H200.", "HSE06 electron–phonon couplings with the band edges in our DFT code (143 atoms): 151 s on one H100.", "DD-r²SCAN in our DFT code: both charges' relaxations, the points of both curves, and the searches for lower electronic states (143 atoms): 371 s on one H100.", "DD-r²SCAN relaxation of the perfect supercell, and band edges in the primitive cell, in our DFT code (144 atoms): 26 s on one H200.", "HISS in our DFT code: both charges' relaxations, the points of both curves, and the searches for lower electronic states (143 atoms): 282 s on one H100.", "HISS relaxation of the perfect supercell, and band edges in the primitive cell, in our DFT code (144 atoms): 49 s on one H200.", "r²SCAN in our DFT code: both charges' relaxations, the points of both curves, and the searches for lower electronic states (143 atoms): 1,689 s on 32 vCPUs (AMD EPYC 9755).", "r²SCAN relaxation of the perfect supercell, and band edges in the primitive cell, in our DFT code (144 atoms): 21 s on 32 vCPUs (AMD EPYC)."]}